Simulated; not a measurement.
{"formula": "SrPt2Al2", "space_group": "I4/mmm", "property": "optical response and colour of a metal", "method": {"name": "r²SCAN", "program": "dft", "known_error": "In our tests on 21 metals, its reflectance near 633 nm missed the measured one by 4 percentage points in the median, but by 19 to 28 in copper, TiN and AuAl₂, and in an earlier test by 38 in VN."}, "notes": ["The spectrum is that of independent particles, without local fields or spin–orbit coupling. The free electrons' damping isn't calculated, but taken as 0.1 eV. The transitions between bands are smeared by 0.1 eV, and their lifetimes, which would smooth peaks and dips, are left out.", "A reflectance is a flat surface's at normal incidence, and the colour is that of its mirror reflection in daylight. They and ε are means over polarisations. The film is free-standing and has that mean ε, and the sunlight is AM1.5G. The sphere is far smaller than the wavelength, and a value for a range is a mean over photon energy. The dip is the lowest clear local minimum from 390 to 750 nm, and its place is only rough.", "The lowest plasmon is taken as the first energy at which ε₁ rises through zero with an ε₂ under 2, or under 5 if that zero is sharp. The strongest peak of energy loss can lie far higher. Over 8 eV ε₁ often grazes zero, so the plasmon can be many eV wide, and another zero could have counted. Its energy hasn't been tested against measurement."], "structure": {"cell": {"a": 4.183, "c": 11.329}, "sites": [["Sr", "2a", 0, 0, 0], ["Pt", "4e", 0, 0, 0.3743], ["Al", "4d", 0, 0.5, 0.25]], "relaxed_in": "r²SCAN", "starting_structure": "a calculated one from the Open Quantum Materials Database"}, "values": {"unscreened_plasma_energy_of_free_electrons_eV": 5.85, "least_unscreened_plasma_energy_over_polarisations_eV": 4.25, "polarisation_of_plasmon_and_onset": "across c", "lowest_plasmon_eV": 13.87, "interband_onset_eV": null, "reflectance_percent": {"450 nm": 57, "550 nm": 72, "633 nm": 74, "650 nm": 73}, "permittivity_at_633_nm": {"ε1": -16, "ε2": 14}, "dip_in_reflectance": {"wavelength_nm": 400, "reflectance_percent": 36}, "interband_ε2": {"0.5 eV": 50, "0.75 eV": 39, "1 eV": 24, "1.25 eV": 30, "1.5 eV": 27, "2 eV": 13, "3 eV": 4.9, "5 eV": 3.9}, "plasmonic_quality_−ε1/ε2_at_633_nm": 1.1, "colour_CIELAB": {"L*": 88, "a*": -3, "b*": 12, "C*": 13}, "sunlight_absorbed_by_an_opaque_piece_percent": 30, "daylight_through_a_10_nm_film_percent": 35, "width_of_hyperbolic_range_eV": 0.0, "absorption_of_a_small_sphere_in_water_um2_per_um3": {"400 to 700 nm": 31, "700 to 1350 nm": 4.1}, "mean_interband_ε2_from_800_to_2500_nm": 33}, "ground_state": {"method": "r²SCAN", "program": "dft", "energy_above_hull_meV_per_atom": 0, "magnetic_order": "none"}, "notes_on_the_results": {"notes": ["The free electrons' plasma energy is 5.85 eV (6.5 across c and 4.2 along c). The plasmon is given for light polarised across c, where the crystal conducts best. That polarisation's ε₁ first rises through zero at 3.38 eV, but with an ε₂ of 6.4 that is too damped to count as a plasmon. The lowest zero that is sharp, or has little loss, is the plasmon at 13.87 eV.", "Up to 8 eV, the mean ε₂ of the transitions between bands has local peaks of 52 at 0.6 eV and 7.2 at 3.8 eV. For light polarised across c, the ε₂ of the transitions between bands is already over 1 at 0.3 eV, the lowest energy that is looked at, so no onset is given. A clear window, in which it stays under 1 just above the plasmon, is looked for only where the plasmon lies under 5 eV.", "At 633 nm, depending on the polarisation, it reflects 72% across c and 78% along c, a contrast of 6 points.", "Between 0.5 and 5 eV, a small sphere of it in water absorbs with its most prominent peak at 4.85 eV, where its cross-section for each volume is 111 μm² per μm³ and ε is −2.7 + 3.1i for the polarisation that absorbs most. The sphere's plasmon needs ε₁ near −3.5 and a small ε₂.", "From 5.83 eV to 6.59 eV, ε₁ is negative for one polarisation and positive for another, and that is the widest of several such stretches. But to count as hyperbolic it has to be larger in size than ε₂ in both, and no such range is 0.05 eV wide. Within that stretch it comes nearest at 6.24 eV, where ε is −0.46 + 3.5i across c and 0.76 + 3.5i along c."]}, "run_times": {"this_property": ["r²SCAN single point with independent-particle optics (5 atoms, 576 k-points, 45 empty bands, k·p interpolation between the k-points): 3.3 min on 4 vCPUs (AMD EPYC)."]}}